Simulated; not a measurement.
{"formula": "HgZn3S4", "space_group": "Pmn2_1", "property": "Seebeck coefficient against doping and temperature", "of": {"carriers": "holes"}, "method": {"name": "Boltzmann equation at a constant relaxation time, on HSE06's bands with spin–orbit coupling, as our own script fitted them to its levels and r²SCAN's", "program": "The DFT code and BoltzTraP2 26.3.1"}, "notes": ["BoltzTraP2 interpolated the bands from 104 k-points that symmetry leaves distinct, and misses further points near the edges by about 2 meV.", "Each mass is that of one parabolic band with as many holes and the same conductivity or Seebeck coefficient.", "The values without an axis are for grains of all orientations side by side.", "While one sign of carrier conducts, the coefficient depends on how the relaxation time changes with energy, and not on its length. The second set of values has scattering in proportion to the density of states, which in doped crystals missed measurements by more, nearly always falling short, and sometimes had the wrong sign.", "Doping only moves the Fermi level in the static crystal's bands, which is crude at 10²¹ per cm³. Phonon drag and polarons are left out, and whether the crystal can be so doped or so heated isn't calculated.", "The remaining notes are on the crystal's structure and ground state.", "The gap in r²SCAN is typically 20 to 30% too narrow, by our tests."], "caution": "Some of these results are doubtful; see the notes after them.", "values": {"net_doping_per_cm3": [1e+18, 1e+19, 1e+20, 1e+21], "seebeck_coefficient_microvolt_per_K": {"300 K": [506, 314, 156, 63], "600 K": [640, 443, 257, 111], "900 K": [710, 512, 318, 147]}, "seebeck_coefficient_with_scattering_by_density_of_states_microvolt_per_K": {"300 K": [410, 221, 84, 37], "600 K": [541, 345, 169, 66], "900 K": [618, 421, 233, 92]}, "seebeck_coefficient_by_axis_microvolt_per_K": {"a": {"300 K": [475, 284, 135, 60], "600 K": [615, 418, 238, 104], "900 K": [692, 494, 303, 140]}, "b": {"300 K": [545, 350, 171, 61], "600 K": [652, 455, 263, 110], "900 K": [713, 515, 320, 144]}, "c": {"300 K": [539, 344, 174, 68], "600 K": [665, 468, 278, 120], "900 K": [729, 531, 336, 157]}}, "conductivity_over_relaxation_time_1e18_per_ohm_m_s": {"300 K": [0.031, 0.3, 2.7, 24], "600 K": [0.026, 0.26, 2.5, 24], "900 K": [0.025, 0.25, 2.4, 23]}, "conductivity_over_relaxation_time_by_axis_1e18_per_ohm_m_s": {"a": {"300 K": [0.049, 0.47, 3.5, 26], "600 K": [0.033, 0.33, 3.0, 25], "900 K": [0.028, 0.28, 2.7, 24]}, "b": {"300 K": [0.024, 0.24, 2.6, 24], "600 K": [0.025, 0.25, 2.5, 24], "900 K": [0.024, 0.24, 2.4, 23]}, "c": {"300 K": [0.019, 0.19, 1.9, 22], "600 K": [0.02, 0.2, 2.1, 22], "900 K": [0.021, 0.21, 2.1, 22]}}, "fermi_level_below_the_valence_band_top_eV": {"300 K": [-0.08, -0.02, 0.06, 0.23], "600 K": [-0.24, -0.12, 0.01, 0.21], "900 K": [-0.42, -0.24, -0.05, 0.19]}, "conductivity_mass_in_electron_masses": {"300 K": [0.92, 0.94, 1.1, 1.2], "600 K": [1.1, 1.1, 1.1, 1.2], "900 K": [1.1, 1.1, 1.2, 1.2]}, "seebeck_mass_in_electron_masses": {"300 K": [1.1, 1.1, 1.4, 2.1], "600 K": [1.6, 1.6, 1.7, 2.0], "900 K": [1.8, 1.8, 1.8, 2.0]}, "highest_power_factor_over_relaxation_time_1e10_W_per_m_K2_s": {"300 K": 9.4, "600 K": 30, "900 K": 50}, "doping_at_that_power_factor_per_cm3": {"300 K": 1e+21, "600 K": 1e+21, "900 K": 1e+21}, "seebeck_coefficient_at_that_power_factor_microvolt_per_K": {"300 K": 63, "600 K": 111, "900 K": 147}, "with_a_coefficient_of_at_least_100_microvolt_per_K": {"highest_power_factor_over_relaxation_time_1e10_W_per_m_K2_s": {"300 K": 7.7}, "doping_at_that_power_factor_per_cm3": {"300 K": 3e+20}, "seebeck_coefficient_at_that_power_factor_microvolt_per_K": {"300 K": 101}}, "gap_of_these_bands_eV": 2.4}, "structure": {"cell": {"a": 7.788, "b": 6.739, "c": 6.4}, "sites": [["Hg", "2a", 0, 0.1646, 0], ["Zn", "2a", 0, 0.8254, 0.495], ["Zn", "4b", 0.2494, 0.3358, 0.4933], ["S", "2a", 0, 0.1605, 0.3981], ["S", "2a", 0, 0.8086, 0.86], ["S", "4b", 0.2352, 0.657, 0.3584]], "relaxed_in": "r²SCAN", "starting_structure": "a calculated one from the Alexandria database"}, "ground_state": {"method": "r²SCAN", "program": "dft", "energy_above_hull_meV_per_atom": 16, "magnetic_order": "none"}, "notes_on_the_results": {"notes": ["The bands are r²SCAN's, corrected by a fit to HSE06's own levels at 38 k-points. Near the edges the fit misses a point that is left out of it by about 3 meV, on average.", "The bands have a gap of 2.40 eV, against a gap of 1.75 eV in r²SCAN with spin–orbit coupling.", "Within 0.3 eV of their top, the valence bands have maxima at Γ (one valley), at Γ (one valley, 0.06 eV lower) and at Γ (one valley, 0.15 eV lower).", "The highest power factor is sought among the dopings of 10¹⁷ to 10²¹ per cm³ that give the coefficient the carriers' own sign, and leave the Fermi level within 0.5 eV of the gap. At 300, 600 and 900 K it is still rising at one of those limits. At 300 K its coefficient is under 100 μV/K in size, so the carriers' own conduction of heat would leave a poor thermoelectric."], "on_the_method": {"known_error": "In our only tests with gaps over 1 eV in r²SCAN, on three oxides and TiCoSb, whose gaps reach 2.2 eV, it fell short of all 14 measured coefficients, typically by a third."}}, "run_times": {"this_property": ["r²SCAN+SOC single point with band energies, 5 runs (16 atoms, 36 k-points): from 26 s (bands at 30 k-points) to 65 s (bands at 69 k-points) on 16 vCPUs (AMD EPYC), summing to 3.3 min.", "Gaussian-process model of a hybrid's correction to the bands, 3 runs: 1 to 2 s each on 4 vCPUs (AMD EPYC), summing to 5 s.", "HSE06+SOC single point with band energies, 5 runs (16 atoms, 3×3×3 k-mesh, bands at 6 k-points, light settings): 3.2 to 3.5 min each on 32 vCPUs (AMD EPYC), summing to 17 min.", "BoltzTraP2, band interpolation and Boltzmann transport (16 atoms, 16 bands, 104 irreducible k-points): 10 s on 4 vCPUs (AMD EPYC).", "BoltzTraP2, band interpolation and search for valleys (16 atoms, 16 bands, 104 irreducible k-points): 7 s on 4 vCPUs (AMD EPYC).", "Together these used 9.7 vCPU-hours."]}}